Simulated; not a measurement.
{"formula": "LaPd6Cu6", "space_group": "Immm", "property": "electric field gradients and quadrupole couplings", "method": {"name": "r²SCAN", "program": "our DFT code", "known_error": "In our tests on 74 crystals, 83 quadrupole couplings of various elements lay typically 10% from the measured ones, and within 25% four times in five, though small ones can be far off."}, "notes": ["The gradients are for atoms at rest. Vzz is the tensor's principal value of largest size. A coupling is the size of eQVzz/h, for the isotope's tabulated quadrupole moment Q (Stone, IAEA, INDC(NDS)-0833, 2021). A site's number counts its element's sites in the structure's order."], "caution": "Some of these results are doubtful; see the notes after them.", "structure": {"cell": {"a": 4.982, "b": 8.616, "c": 8.84}, "sites": [["La", "2a", 0, 0, 0], ["Pd", "4g", 0, 0.3446, 0], ["Pd", "4h", 0, 0.3022, 0.5], ["Pd", "4i", 0, 0, 0.348], ["Cu", "4j", 0.5, 0, 0.239], ["Cu", "8k", 0.25, 0.25, 0.25]], "relaxed_in": "r²SCAN", "starting_structure": "a calculated one from the Alexandria database"}, "values": {"sites": {"La": {"Vzz_1e21_V_per_m2": 0.73, "asymmetry": 0.5, "isotope": "139La", "quadrupole_coupling_size_MHz": 3.62, "highest_NQR_line_MHz": 0.756}, "Pd1": {"Vzz_1e21_V_per_m2": 3.93, "asymmetry": 0.4, "isotope": "105Pd", "quadrupole_coupling_size_MHz": 62.7, "highest_NQR_line_MHz": 18.3}, "Pd2": {"Vzz_1e21_V_per_m2": -4.06, "asymmetry": 0.24, "isotope": "105Pd", "quadrupole_coupling_size_MHz": 64.8, "highest_NQR_line_MHz": 19.2}, "Pd3": {"Vzz_1e21_V_per_m2": 3.58, "asymmetry": 0.43, "isotope": "105Pd", "quadrupole_coupling_size_MHz": 57.1, "highest_NQR_line_MHz": 16.5}, "Cu1": {"Vzz_1e21_V_per_m2": -0.62, "asymmetry": 0.17, "Vzz_axis": "along b", "isotope": "63Cu", "quadrupole_coupling_size_MHz": 3.28, "highest_NQR_line_MHz": 1.65}, "Cu2": {"Vzz_1e21_V_per_m2": 2.1, "asymmetry": 0.83, "Vzz_axis": "at 63° to its shortest bond (to Cu)", "isotope": "63Cu", "quadrupole_coupling_size_MHz": 11.1, "highest_NQR_line_MHz": 6.19}}}, "ground_state": {"method": "r²SCAN", "program": "our DFT code", "energy_above_hull_meV_per_atom": 0, "magnetic_order": "none"}, "notes_on_the_results": {"notes": ["At Cu1, a coarser mesh of k-points changes the gradient by 13%.", "By Löwdin's projections, Cu1's d orbitals hold 9.78 electrons, and dxy + dx²−y² − (dxz + dyz)/2 − dz² is +0.01, with z along the axis of Vzz; Cu2's d orbitals hold 9.77 electrons, and dxy + dx²−y² − (dxz + dyz)/2 − dz² is −0.01, with z along the axis of Vzz. These counts move charge from anions to cations, so they compare only between sites with like neighbours, and to about 0.03 electron. A positive imbalance makes Vzz more positive, but uneven p orbitals, which aren't counted, often outweigh it.", "The gradient at Pd1, Pd2 and Pd3 is what is left of large parts that cancel. In our repeats of gradients over 0.3 × 10²¹ V/m² that passed our other checks, our DFT code's and VASP's sizes differed by over a quarter at 3 of 36 sites of Pd and 12 of 55 of Pt.", "At La, Pd1, Pd2 and Pd3, a coarser mesh of k-points may change the gradient by up to a quarter, or by 0.04 × 10²¹ V/m² where it is small.", "Where the asymmetry is near 1, Vzz's sign and axis say little."]}, "run_times": {"this_property": ["Our DFT code, r²SCAN single point with electric field gradients, 2 runs (13 atoms): 24 s (500 k-points) and 47 s (1,215 k-points) on 16 vCPUs (Intel Xeon).", "Our DFT code, r²SCAN single point (13 atoms, 500 k-points): 18 s on 16 vCPUs (AMD EPYC).", "Together these used 24 vCPU-minutes."]}}